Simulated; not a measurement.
{"formula": "Mg5Ga2", "space_group": "Ibam", "property": "surface energy and work function", "of": {"face": "(1 1 0)", "termination": "Mg, with Ga at 0.27 Å beneath it as cut"}, "method": {"name": "r²SCAN on a slab", "program": "dft", "known_error": "In our r²SCAN tests, work functions were 0.2 eV too low on average and up to 0.7 (37 faces of 16 crystals), and five elements' mean surface energies within 21% of measurement; compounds' are untested."}, "notes": ["The surface stress is rough: in our test on one face of a metal, it went from 0.8 to 1.9 N/m with the mesh and the thickness.", "The cut breaks 17.5 Mg–Ga (2.76 to 2.97 Å) and 17.5 Mg–Mg (3.10 to 3.50 Å) bonds per nm², for the two new faces together.", "The slab is bare and stoichiometric. A learned potential (PET-OMat) chose its cut and starting positions, from which r²SCAN relaxed it. A reconstruction may have been missed, and no other thickness was tried."], "values": {"surface_energy_J_per_m2": 0.77, "work_function_eV": 3.76, "tensile_surface_stress_averaged_over_directions_N_per_m": 1.3, "outer_atoms_move_out_from_slab_middle_A": {"Mg": -0.04}}, "structure": {"cell": {"a": 6.926, "b": 13.586, "c": 5.996}, "sites": [["Mg", "4a", 0, 0, 0.25], ["Mg", "8g", 0, 0.2324, 0.25], ["Mg", "8j", 0.1547, 0.416, 0], ["Ga", "8j", 0.2363, 0.6222, 0]], "relaxed_in": "r²SCAN", "starting_structure": "a measured one from the Crystallography Open Database", "slab": {"atoms": 28, "thickness_A": 12.3, "surface_cell": {"a": 6.0, "b": 8.19, "gamma": 68.5}}}, "ground_state": {"method": "r²SCAN", "program": "dft", "energy_above_hull_meV_per_atom": 0, "magnetic_order": "none"}, "run_times": {"this_property": ["The learned potential PET-OMat, first guess at the structure, which DFT may not use (14 atoms): 9 s on 4 vCPUs (Intel Xeon).", "The learned potential PET-OMat, screening and relaxations of candidate slabs, 4 runs (at most 112 atoms): from 40 s (1 face) to 3.7 min (13 faces) on 16 vCPUs (Intel Xeon), summing to 5.9 min.", "r²SCAN relaxation in a fixed cell, 4 runs (cell with vacuum): from 22 s (28 atoms, 42 k-points, 3 steps) to 94 s (70 atoms, 12 k-points, 4 steps) on 16 vCPUs (AMD EPYC), summing to 3.9 min.", "r²SCAN single point, 8 runs: from 30 s (14 atoms, 800 k-points) to 80 s (70 atoms, 24 k-points, cell with vacuum) on 16 vCPUs (AMD EPYC), summing to 6.3 min.", "Together these used 4.3 vCPU-hours.", "These runs were for 4 cuts of its faces together."]}}